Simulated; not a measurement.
{"formula": "NaCaBi", "space_group": "P-62m", "property": "effective masses", "method": {"name": "r²SCAN+rVV10 without spin–orbit coupling or phonons, as the bare bands' conductivity masses, averaged over each edge's carriers at 300 K", "program": "The DFT code and BoltzTraP2 26.3.1", "known_error": "In our tests on two lead chalcogenides, of whose gaps spin–orbit coupling takes much, masses without it were about four times the measured ones or more."}, "notes": ["A carrier's mass is the harmonic mean over directions.", "The distance to the next band is the least at one k-point, among the states within 0.1 eV of the edge.", "The remaining notes are on the crystal's structure and ground state.", "The ground state's two gaps alone don't show whether spin–orbit coupling has inverted the bands.", "Without spin–orbit coupling, the gap in r²SCAN+rVV10 of a compound of Pb, Bi or Po can be far wider than the real one, as it is in PbTe and Bi₂Te₃.", "With spin–orbit coupling a gap in r²SCAN+rVV10 is usually too narrow, unless the bands are inverted, so it needn't be nearer the real one than the gap without."], "caution": "Some of these results are doubtful; see the notes after them.", "structure": {"cell": {"a": 8.096, "c": 4.753}, "sites": [["Na", "3f", 0.2434, 0, 0], ["Ca", "3g", 0.5846, 0, 0.5], ["Bi", "1b", 0, 0, 0.5], ["Bi", "2c", "1/3", "2/3", 0]], "relaxed_in": "r²SCAN+rVV10", "starting_structure": "a calculated one, made by putting other elements into a structure from the Materials Project or the Crystallography Open Database and relaxing it with the learned potential PET-OMat"}, "values": {"electron_mass_mₑ": 0.11, "electron_masses_by_direction_mₑ": {"in the ab plane": 0.13, "along c": 0.08}, "electron_density_of_states_mass_mₑ": 0.1, "effective_density_of_conduction_states_at_300_K_per_cm3": 8.1e+17, "conduction_bottom_at": "Γ", "distance_to_the_next_conduction_band_eV": 0.6, "hole_mass_mₑ": 0.41, "hole_masses_by_direction_mₑ": {"in the ab plane": 1.7, "along c": 0.16}, "hole_density_of_states_mass_mₑ": 0.7, "effective_density_of_valence_states_at_300_K_per_cm3": 1.5e+19, "valence_top_at": "Γ", "distance_to_the_next_valence_band_eV": 0.16}, "ground_state": {"method": "r²SCAN+rVV10", "program": "dft", "energy_above_hull_meV_per_atom": 0, "magnetic_order": "none"}, "notes_on_the_results": {"notes": ["Spin–orbit coupling, which is left out, takes much of HSE06's gap, so the real masses may be far from these, and even several times lighter.", "Spin–orbit coupling may invert these bands, which would make these masses false."]}, "run_times": {"this_property": ["r²SCAN+rVV10 single point with band energies (9 atoms, 112 k-points, bands at 25 k-points): 11 s on 4 vCPUs (AMD EPYC).", "r²SCAN+rVV10 single point with band energies, 5 runs (9 atoms, 112 k-points): from 10 s (bands at 107 k-points) to 20 s (bands at 320 k-points) on 16 vCPUs, summing to 63 s.", "BoltzTraP2, band interpolation and Boltzmann transport (9 atoms, 5 bands, 239 irreducible k-points): 7 s on 4 vCPUs (AMD EPYC).", "Together these used 18 vCPU-minutes."]}}